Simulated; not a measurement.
{"series": "Cu through monolayer 1H-MoS₂ with no defect, under biaxial tension", "what_changes": "the strain", "about": "These values are gathered from the members' own records, and the series may have further members that aren't given here. A pair of members is compared in the methods that have both. The methods disagree on it if two put it in opposite orders, each by more than any stated margin, and it's otherwise too close to tell if one is within that margin. Signs are counted likewise. A percentage is null where the mean size is within the margin. Agreement between methods doesn't show that they're right.", "quantities": [{"quantity": "the barrier for one neutral atom to pass through, from where it lands on the upper face (0 where it falls into the opening; a low one can hide a deep trap, as it leaves out the energy to get away), in eV", "methods_and_checks": ["Plane-wave PAW DFT in our DFT code, on a neutral, free-standing sheet. r²SCAN+rVV10 (in TaS₂ and NbS₂, rev-vdW-DF2) relaxed the minima and paths, which the learned potential PET-MAD-S 1.6 proposed, and the other functionals are single points at its structures. The barriers are unchecked, as we found no measured one for a metal's passage through a known opening. Against related measurements, mostly on supported sheets or bulk crystals, r²SCAN+rVV10 missed two of our marks. Taking a top under the free atom's energy plus 0.3 eV as passable, it gave 4 of 5 reported outcomes (3 of them inferred with DFT's help), but not the only one that was blocked, Au at bilayer silica. For K on graphene it gave a binding 46% (0.46 eV) stronger, and a height just over 7% lower, than those on graphite, against marks of 25% and 7%. It met our marks on 6 bond lengths in graphene's holes (1.2% off on average; 4 are EXAFS fits of N-doped carbon powders) and on adatoms' sites and magnetism (5 of 6 right, but not Co's site). The search can miss a lower path or minimum. A second one, with other random starts and twice the effort, moved 5 of 58 random cases' barriers by over 0.1 eV: one down by 0.4 eV (53%), and four up by 8 to 14%. Another learned potential led DFT to a barrier over 0.1 eV lower in 2 of 27 (by 4 to 5%), and to such a deeper minimum in 1 of 28 (by 7% of its binding). Cells about twice as large moved 10 barriers by 0.05 eV on average (1.5% of their mean, but 45% of the smallest), and their binding energies by up to 7%, though the cases that depend most on the k-mesh weren't among them. In 4 cases VASP, on the same structures, differed by up to 0.02 eV in the barrier (at most 8%) and up to 0.13 eV in the binding energy (29% of that one)."], "members": [{"member": "0%", "r²SCAN+rVV10": 4.06, "HSE06+rVV10": 4.09, "rev-vdW-DF2": 4.16, "RPBE": 4.48}, {"member": "2%", "r²SCAN+rVV10": 3.22, "HSE06+rVV10": 3.26, "rev-vdW-DF2": 3.26, "RPBE": 3.52}, {"member": "4%", "r²SCAN+rVV10": 2.6, "HSE06+rVV10": 2.61, "rev-vdW-DF2": 2.67, "RPBE": 2.91}, {"member": "6%", "r²SCAN+rVV10": 2.04, "HSE06+rVV10": 2.05, "rev-vdW-DF2": 2.16, "RPBE": 2.38}], "agreement": {"margin": 0.1, "all methods": {"on_each_member's_sign": {"agree": 4, "disagree": 0}, "on_each_pair's_order": {"agree": 6, "disagree": 0}}, "HSE06+rVV10 against r²SCAN+rVV10": {"on_each_member's_sign": {"agree": 4, "disagree": 0}, "on_each_pair's_order": {"agree": 6, "disagree": 0}, "mean_difference": 0.0225, "mean_absolute_difference_as_percent_of_the_mean_size": 0.8, "mean_absolute_difference_in_changes_between_members_as_percent_of_their_mean_size": 1.6}, "rev-vdW-DF2 against r²SCAN+rVV10": {"on_each_member's_sign": {"agree": 4, "disagree": 0}, "on_each_pair's_order": {"agree": 6, "disagree": 0}, "mean_difference": 0.0825, "mean_absolute_difference_as_percent_of_the_mean_size": 2.8, "mean_absolute_difference_in_changes_between_members_as_percent_of_their_mean_size": 4.0}, "RPBE against r²SCAN+rVV10": {"on_each_member's_sign": {"agree": 4, "disagree": 0}, "on_each_pair's_order": {"agree": 6, "disagree": 0}, "mean_difference": 0.343, "mean_absolute_difference_as_percent_of_the_mean_size": 11.5, "mean_absolute_difference_in_changes_between_members_as_percent_of_their_mean_size": 5.8}}}, {"quantity": "the atom's binding energy in the deepest minimum that was found at the opening with the sheet's atoms in their places, from the free atom (positive where it binds), in eV", "methods_and_checks": ["Plane-wave PAW DFT in our DFT code, on a neutral, free-standing sheet. r²SCAN+rVV10 (in TaS₂ and NbS₂, rev-vdW-DF2) relaxed the minima and paths, which the learned potential PET-MAD-S 1.6 proposed, and the other functionals are single points at its structures. The barriers are unchecked, as we found no measured one for a metal's passage through a known opening. Against related measurements, mostly on supported sheets or bulk crystals, r²SCAN+rVV10 missed two of our marks. Taking a top under the free atom's energy plus 0.3 eV as passable, it gave 4 of 5 reported outcomes (3 of them inferred with DFT's help), but not the only one that was blocked, Au at bilayer silica. For K on graphene it gave a binding 46% (0.46 eV) stronger, and a height just over 7% lower, than those on graphite, against marks of 25% and 7%. It met our marks on 6 bond lengths in graphene's holes (1.2% off on average; 4 are EXAFS fits of N-doped carbon powders) and on adatoms' sites and magnetism (5 of 6 right, but not Co's site). The search can miss a lower path or minimum. A second one, with other random starts and twice the effort, moved 5 of 58 random cases' barriers by over 0.1 eV: one down by 0.4 eV (53%), and four up by 8 to 14%. Another learned potential led DFT to a barrier over 0.1 eV lower in 2 of 27 (by 4 to 5%), and to such a deeper minimum in 1 of 28 (by 7% of its binding). Cells about twice as large moved 10 barriers by 0.05 eV on average (1.5% of their mean, but 45% of the smallest), and their binding energies by up to 7%, though the cases that depend most on the k-mesh weren't among them. In 4 cases VASP, on the same structures, differed by up to 0.02 eV in the barrier (at most 8%) and up to 0.13 eV in the binding energy (29% of that one)."], "members": [{"member": "0%", "r²SCAN+rVV10": 1.78, "HSE06+rVV10": 1.37, "rev-vdW-DF2": 1.36, "RPBE": 0.78}, {"member": "2%", "r²SCAN+rVV10": 1.95, "HSE06+rVV10": 1.63, "rev-vdW-DF2": 1.42, "RPBE": 0.82}, {"member": "4%", "r²SCAN+rVV10": 2.26, "HSE06+rVV10": 1.99, "rev-vdW-DF2": 1.71, "RPBE": 1.11}, {"member": "6%", "r²SCAN+rVV10": 2.55, "HSE06+rVV10": 2.37, "rev-vdW-DF2": 1.97, "RPBE": 1.37}], "agreement": {"margin": 0.1, "all methods": {"on_each_member's_sign": {"agree": 4, "disagree": 0}, "on_each_pair's_order": {"agree": 5, "disagree": 0, "too_close_to_tell": 1}}, "HSE06+rVV10 against r²SCAN+rVV10": {"on_each_member's_sign": {"agree": 4, "disagree": 0}, "on_each_pair's_order": {"agree": 6, "disagree": 0}, "mean_difference": -0.295, "mean_absolute_difference_as_percent_of_the_mean_size": 13.8, "mean_absolute_difference_in_changes_between_members_as_percent_of_their_mean_size": 28.2}, "rev-vdW-DF2 against r²SCAN+rVV10": {"on_each_member's_sign": {"agree": 4, "disagree": 0}, "on_each_pair's_order": {"agree": 5, "disagree": 0, "too_close_to_tell": 1}, "mean_difference": -0.52, "mean_absolute_difference_as_percent_of_the_mean_size": 24.4, "mean_absolute_difference_in_changes_between_members_as_percent_of_their_mean_size": 19.1}, "RPBE against r²SCAN+rVV10": {"on_each_member's_sign": {"agree": 4, "disagree": 0}, "on_each_pair's_order": {"agree": 5, "disagree": 0, "too_close_to_tell": 1}, "mean_difference": -1.11, "mean_absolute_difference_as_percent_of_the_mean_size": 52.2, "mean_absolute_difference_in_changes_between_members_as_percent_of_their_mean_size": 21.4}}}]}